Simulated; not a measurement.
{"formula": "Dy2B4O9", "space_group": "P-1", "property": "Bader charges", "method": {"name": "r²SCAN, with Bader's analysis of the density", "program": "our DFT code", "known_error": "In our tests on ten compounds of lanthanides with 4f in the core, our DFT code's charge on the lanthanide was 0.03 to 0.08 e higher than VASP's, and no other element's differed by more."}, "notes": ["Sites are numbered by element in the order of the structure's list, and are given only where an element's atoms differ by 0.05 e or more.", "A Bader charge is not an oxidation state: in a salt it's usually smaller, and in an alloy it also counts how the atoms share the space.", "Our own script averages the atoms' charges, and gives any maximum of the density on a bond between two like atoms of a non-metal or metalloid to those atoms.", "The remaining notes are on the crystal's structure and ground state.", "The measured crystal that matches it was made under high pressure, and may be only metastable at normal pressure.", "Dy is calculated as trivalent, with its 4f electrons held in the core, so their moment and levels are left out. Its PAW file is pslibrary's, regenerated with an added f projector that was set by agreement with VASP.", "The gap in r²SCAN is usually too narrow, but the 4f levels that are left out, above all Pr's and Tb's, can really lie inside a wide gap, and make the real one narrower still."], "values": {"mean_charges_e": {"Dy": 2.28, "B": 2.43, "O": -1.59}, "charges_of_unlike_sites_e": {"O1": -1.6, "O2": -1.62, "O3": -1.51, "O4": -1.59, "O5": -1.61, "O6": -1.53, "O7": -1.62, "O8": -1.62, "O9": -1.57}, "mean_basin_volumes_Å3": {"Dy": 12.8, "B": 1.2, "O": 11.8}}, "structure": {"cell": {"a": 6.132, "b": 6.394, "c": 7.46, "alpha": 102.54, "beta": 97.26, "gamma": 102.51}, "sites": [["Dy", "2i", 0.0489, 0.0912, 0.2862], ["Dy", "2i", 0.387, 0.6764, 0.3586], ["B", "2i", 0.1251, 0.3562, 0.6506], ["B", "2i", 0.1611, 0.6819, 0.9264], ["B", "2i", 0.2318, 0.334, 0.9808], ["B", "2i", 0.4957, 0.1464, 0.1909], ["O", "2i", 0.0046, 0.79, 0.0205], ["O", "2i", 0.0373, 0.5368, 0.7479], ["O", "2i", 0.0805, 0.8183, 0.4458], ["O", "2i", 0.2635, 0.2628, 0.7887], ["O", "2i", 0.275, 0.5722, 0.0402], ["O", "2i", 0.2798, 0.4066, 0.5235], ["O", "2i", 0.3114, 0.8688, 0.8782], ["O", "2i", 0.3623, 0.2838, 0.1439], ["O", "2i", 0.4315, 0.045, 0.3254]], "relaxed_in": "r²SCAN", "starting_structure": "a measured one from the Crystallography Open Database"}, "ground_state": {"method": "r²SCAN", "program": "our DFT code", "energy_above_hull_meV_per_atom": 17, "magnetic_order_without_4f_moments": "none"}, "run_times": {"this_property": ["Our DFT code, r²SCAN single point with Bader charges (30 atoms, 144 k-points): 45 s on 16 vCPUs (AMD EPYC)."]}}